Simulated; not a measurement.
{"formula": "GaAlSb2", "space_group": "P-4m2", "property": "Raman spectrum", "method": {"name": "harmonic modes at Γ, from force constants by displacements in r²SCAN+rVV10, and Born charges and Raman tensors by perturbation theory in r²SCAN, with Placzek's formula for a powder's areas at 532 nm and 300 K, off resonance", "program": "The DFT code, with our own scripts for the modes, their symmetries and their areas", "known_error": "In our tests on 40 insulators, half of 110 measured Raman lines were met within 1.4%, and nine in ten within 7%; the line of largest area was the one that is measured strongest in 8 of 10 crystals (whose spectra we took from memory), and no efficiency was set against a measured one."}, "notes": ["Strongest means of largest area. Widths aren't calculated, and a narrow line may stand taller.", "The values leave out spin–orbit coupling.", "The remaining notes are on the crystal's structure and ground state.", "Without spin–orbit coupling, a narrow gap in r²SCAN+rVV10 of a compound of Sb, Te, Hg or Tl can be too wide as well as too narrow.", "With spin–orbit coupling a gap in r²SCAN+rVV10 is usually too narrow, so it needn't be nearer the real one than the gap without."], "caution": "Some of these results are doubtful; see the notes after them.", "values": {"lines_allowed_by_symmetry": 6, "strongest_line_cm-1": 211, "strongest_line_percent_of_area": 41, "strongest_line_efficiency_1e-9_per_cm_per_sr": 4700, "total_efficiency_1e-9_per_cm_per_sr": 11000, "lines": [{"frequency_cm-1": 62, "symmetry": "E", "area_percent_of_strongest": 29, "kinetic_energy_and_motion": "Sb 71%, Ga 18%"}, {"frequency_cm-1": 159, "symmetry": "A1", "area_percent_of_strongest": 8, "kinetic_energy_and_motion": "Sb 100%"}, {"frequency_cm-1": 211, "symmetry": "E", "area_percent_of_strongest": 100, "kinetic_energy_and_motion": "Ga 60%, Sb 39%; stretches Ga–Sb"}, {"frequency_cm-1": 217, "symmetry": "B2", "area_percent_of_strongest": 24, "kinetic_energy_and_motion": "Ga 79%, Sb 21%; stretches Ga–Sb"}, {"frequency_cm-1": 314, "symmetry": "E", "area_percent_of_strongest": 57, "kinetic_energy_and_motion": "Al 81%, Sb 18%; stretches Al–Sb"}, {"frequency_cm-1": 333, "symmetry": "B2", "area_percent_of_strongest": 24, "kinetic_energy_and_motion": "Al 92%; stretches Al–Sb"}], "optical_modes_by_where_symmetry_allows_them": {"Raman": "A1", "Raman and infrared": "2B2 + 3E"}, "mean_electronic_permittivity": 12.37}, "structure": {"cell": {"a": 4.338, "c": 6.129}, "sites": [["Ga", "1a", 0, 0, 0], ["Al", "1c", 0.5, 0.5, 0.5], ["Sb", "2g", 0, 0.5, 0.2487]], "relaxed_in": "r²SCAN+rVV10", "starting_structure": "an ordered model of a disordered alloy, made by putting other elements into a structure from the Materials Project or the Crystallography Open Database and relaxing it with the learned potential PET-OMat"}, "ground_state": {"method": "r²SCAN+rVV10", "program": "dft", "energy_above_hull_meV_per_atom": 4, "magnetic_order": "none"}, "notes_on_the_results": {"notes": ["With a least direct gap of only 0.91 eV in r²SCAN+rVV10, the Raman strengths are rough, and in our test a gap of 1.2 eV gave ZnO the wrong strongest line. They grow fast as a gap narrows, so any error in the gap shows in them, and a laser of 2.33 eV that is near the real gap, or above it, gives other strengths, by resonance.", "Polar modes are given at their transverse frequencies, with only the Raman area that is scattered within about 15 cm⁻¹ of those. Their longitudinal and oblique waves scatter at other frequencies, up to 340 cm⁻¹, and are left out of the lines, the total and the shares.", "A separate calculation of its harmonic spectrum, by frozen waves, found no imaginary mode at its own wavevectors."]}, "run_times": {"this_property": ["r²SCAN+rVV10 finite-difference Γ-point phonons with their ground state (4 atoms, 245 k-points): 20 s on 16 vCPUs (AMD EPYC).", "r²SCAN DFPT permittivity and Born charges with their ground state (4 atoms, 245 k-points, 1,568-point k-mesh for the density and further k-points of its own for the field's response): 80 s on 4 vCPUs (AMD EPYC).", "r²SCAN DFPT Raman tensors and χ⁽²⁾ with their ground state (4 atoms, 144 k-points, 1,960-point k-mesh for the density and further k-points of its own for the field's response): 2.8 min on 16 vCPUs (AMD EPYC).", "Together these used 55 vCPU-minutes."]}}